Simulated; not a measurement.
{"fragment": "CH3Br", "formula": "CH3Br", "face": "C49-TiSi₂(021)", "about": "Part of a network of reactions for the thermal atomic layer deposition of TiSi2 on itself. The slab was cut from the crystal at rev-vdW-DF2's lattice (a = 3.537, b = 13.585, c = 3.572 Å), and is 8.6 Å thick, with its lowest 56% of atoms held and Si outermost. In rev-vdW-DF2 it had the lowest surface energy, by only 0.1%, of 34 endings of 9 low-index faces that aren't polar, each in its smallest cell, at chemical potentials midway between those of the film's equilibria with its two neighbouring solids. In rev-vdW-DF2's tests of this slab with Cl, CO and an adatom, a finer k-mesh than the energies' moved an energy of adsorption by up to 0.010 eV (0.7%), a wider cell (where the site was the same) by 0.01 eV (0.8%), and more held layers by 0.04 eV (3.3%), where the percentages are of those energies' mean size. By rev-vdW-DF2's static energies this ending would take up more Si even at the film's Si-poor limit, so a lone fragment here binds to a face that would probably be partly covered. The solid TiSi2 of a cycle's reactions is the usual form, against which this one's static energy is -0.015 eV an atom in rev-vdW-DF2. The film is taken to be this form of the crystal, though it may grow in another, or be amorphous.", "method": "Plane-wave PAW DFT. rev-vdW-DF2 made the structures and vibrations, from starts that learned potentials proposed, and r²SCAN+rVV10, optB88-vdW and RPBE are single points on those structures. optB88-vdW is close kin to rev-vdW-DF2, so their agreement shows little, and RPBE has no dispersion, so it binds large fragments too weakly. A star marks what is adsorbed. Each fragment is alone in its cell on a clean face, where a film that grows is crowded and rough. Energies are electronic, with no zero-point energy unless they say so. The slab is Ti30Si60, with its lowest 50 atoms held, in a cell of 1.36 nm² by 25 Å, with a dipole correction. Its k-mesh is 2×2 shifted for structures and 3×3 for energies, which are extrapolated from a Gaussian smearing of 0.2 eV. Each energy had a search for lower electronic states. rev-vdW-DF2's also tested for a magnet, and the other methods have spin only where it found one. Free molecules and solids were relaxed in rev-vdW-DF2 too, in cells and meshes of their own, and each method has one cutoff for them and the slab. Atoms count as bonded within 1.22 times the sum of their covalent radii plus 0.1 Å, and hollows of different stacking aren't told apart. Wavenumbers are with the slab held still, so by the reduced mass the stretch of a bond to one of its atoms is too low, by up to about half where that atom is much the lighter.", "search": "The learned potential PET-MAD relaxed 40 starts, which were made by docking it at random sites. It then tried 16 changes to the lowest. Another learned potential relaxed 96 more starts. DFT relaxed 5 of the proposed structures.", "known_errors": ["Against 9 binding energies of H, O and small molecules on Ru, Rh and Ir, derived from measurements, the mean absolute error was 0.33 eV (29% of the mean size) in rev-vdW-DF2, 0.49 (43%) in r²SCAN+rVV10, 0.33 (29%) in optB88-vdW and 0.29 (25%) in RPBE. In rev-vdW-DF2, all of them were too strong. RPBE's error is mostly that of NH₃ and two alkanes, which it binds too weakly or not at all. In rev-vdW-DF2, 7 differences between them of over 0.2 eV (0.61 on average) were 25% off, and 100% had the right sign. So rev-vdW-DF2 missed our pass mark (0.2 eV and 25%, with differences under 50% off and 85% right in sign). Trends between faces are barely tested. No measured case had a halogen, a precursor or a large ligand, or was on Mo or a compound.", "A random 75 early fragments were searched again, about three times as hard and from another seed. In rev-vdW-DF2 that found a state over 0.1 eV lower (3% of a mean formation energy) in 6 of them, by at most 0.8 eV. The larger ones among them had had about 50 to 65 starts on PET-MAD, where later ones have 112."], "adsorption_energy_eV": {"reaction": "CH3Br(g) → CH3Br*", "rev-vdW-DF2": -0.39, "r²SCAN+rVV10": -0.38, "optB88-vdW": -0.41, "RPBE": 0.21, "range": "0.62 eV, 178% of their mean size (0.03 eV without RPBE)", "signs": "differ, but only by RPBE's"}, "formation_energy_eV": {"reaction": "CH4(g) + HBr(g) → CH3Br* + H2(g)", "rev-vdW-DF2": 0.37, "r²SCAN+rVV10": 0.47, "optB88-vdW": 0.32, "RPBE": 1.05, "range": "0.73 eV, 132% of their mean size (0.15 eV without RPBE)", "signs": "agree"}, "desorption": {"about": "Whole, by detailed balance with an ideal gas, assuming that every collision sticks with no barrier, on 15 sites a nm². It may react sooner. The adsorbate's atoms vibrate harmonically on a rigid slab, with imaginary modes and those under 50 cm⁻¹ raised to that, which understates the entropy of what is loosely bound.", "°C": [200, 300, 400], "rev-vdW-DF2_zero_point_change_on_adsorbing_eV": 0.01, "free_energy_of_adsorption_at_10_Pa_eV": {"rev-vdW-DF2": [0.72, 0.94, 1.16], "r²SCAN+rVV10": [0.74, 0.96, 1.17], "optB88-vdW": [0.7, 0.92, 1.14]}, "log10_rate_constant_per_s": {"rev-vdW-DF2": [11.6, 12.1, 12.5], "r²SCAN+rVV10": [11.8, 12.3, 12.6], "optB88-vdW": [11.4, 12.0, 12.4], "range": [0.4, 0.3, 0.2]}, "unbound_at_this_structure_or_too_weakly_bound_for_a_rate_in": ["RPBE"]}, "in_rev-vdW-DF2": {"bonded": "Br to 1 Ti", "bonds_to_the_slab_Å": {"Br5–Ti(s)": [2.8]}, "own_bonds_Å": {"C1–H2": 1.09, "C1–H3": 1.09, "C1–H4": 1.09, "C1–Br5": 2.02}, "bader_charge_e": -0.09, "bader_charges_e": {"C1": -0.05, "H2": 0.05, "H3": 0.05, "H4": 0.05, "Br5": -0.18}, "work_function_eV": {"clean": 4.95, "with_it": 4.47}, "d_band_centre_of_the_bonded_atoms_when_clean_eV": 1.01, "largest_move_of_a_slab_atom_Å": 0.18, "wavenumbers_cm-1": "43 60 80 82 115 151 457 863 866 1206 1397 1399 2975 3087 3104", "poses_and_their_eV_above_it_on_the_structures_mesh": [["Br to 1 Ti", 0.0], ["Br to 1 Ti", 0.05], ["no bond to the slab", 0.08], ["no bond to the slab", 0.11]], "structure_Å": "C1 0.00 0.00 3.08; H2 1.06 -0.15 2.87; H3 -0.28 -0.33 4.09; H4 -0.32 1.03 2.88; Br5 -1.03 -1.19 1.82; Ti(s) -0.59 -0.67 -0.89"}, "run_times": ["a search for a fragment's poses with the learned potential PET-MAD (95 atoms): 153 s on 16 vCPUs (Intel Xeon).", "relaxations with a learned potential, and not DFT (95 atoms): 20 s on one shared H100.", "rev-vdW-DF2 relaxation of a slab, 6 runs (90 to 95 atoms): 52 to 260 s each on 16 vCPUs (AMD EPYC, Intel Xeon).", "rev-vdW-DF2 single point on a slab, with a search for lower electronic states, 3 runs (90 to 95 atoms): 31 to 283 s each on 16 vCPUs (AMD EPYC, Intel Xeon).", "r²SCAN+rVV10 single point on a slab, with a search for lower electronic states, 2 runs (90 to 95 atoms): 119 to 244 s each on 16 vCPUs (AMD EPYC).", "optB88-vdW single point on a slab, with a search for lower electronic states, 2 runs (90 to 95 atoms): 33 to 72 s each on 16 vCPUs (AMD EPYC).", "RPBE single point on a slab, with a search for lower electronic states, 2 runs (90 to 95 atoms): 44 to 53 s each on 16 vCPUs (AMD EPYC).", "rev-vdW-DF2 force constants of an adsorbate by finite differences in the DFT code (95 atoms): 611 s on 16 vCPUs (AMD EPYC)."]}